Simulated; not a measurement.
{"material": "amorphous SiO₂/largely crystalline HfO₂ with an oxide layer of 50% Tb and 50% Zr", "family": "dipole layers between amorphous silica and largely crystalline hafnia", "design": {"dopant": "Zr", "codopant": "Tb", "share": 50}, "added_cations_1e14_per_cm2": {"Tb": 3.63, "Zr": 3.63}, "method": "Learned potentials made this structure. NEP89 quenched the two films, and PET-MAD relaxed them, and then, with every mass set to 25 u, melted the middle of the stack at 5000 K, held it at 3200 K for 4.5 ps, cooled it to 1400 K in 9 ps and then to 100 K, and relaxed it. r²SCAN in our DFT code at 500 eV (PAW, Γ point, dipole correction) then relaxed it for up to 12 steps, towards 0.12 eV/Å. Atoms tagged 0 stayed where the potentials put them, and those tagged 2 moved as one body. The undoped stacks' and crystalline oxides' values were calculated beforehand in our DFT code, with the same PAW files. A threshold shift is the vacuum step of a blank, which is the same stack with a layer of HfO₂, less this stack's. The learned potential is poor for open 4f shells, so it melted Y in place of Tb, and only the DFT relaxation tells the two apart. There Tb is trivalent, with its 4f electrons held in the core, so their levels are left out of the gap.", "check_against_measurements": "This method missed its check: for six elements, differences between mean shifts were 0.32 V off, where 0.25 was allowed and predicting no change gives 0.44. That supports a large change's direction, and not its size. The other quantities are unchecked. No measured shift was compared for Tb. No measured shift was compared for Zr.", "limits": "There is no silicon channel, gate metal or fixed charge, and the layer was put at the interface by hand. The potentials have no explicit long-range electrostatics. PET-MAD's energies favour large dipoles more than r²SCAN's do, so it probably exaggerates differences between layers. The slab's free faces can set its gap. The melt's height is fixed by an assumed volume for each oxide, which the added thickness mostly repeats.", "note": "This is one small glass. Its step scatters from glass to glass by 0.6 to 1.2 V, depending on the layer, so only the mean of many is a prediction. A state's shares are as our DFT code divides it among the atoms, and another division would give other shares.", "caution": "Some of these results are doubtful; see the notes after them.", "zero_of_the_shifts": "The blank only adds HfO₂ to HfO₂, which should shift nothing, yet its vacuum step lies 0.26 ± 0.05 V from that of the stack with no layer, for an unknown cause. So the zero of these shifts is unsure by about that much, and those from the blank were mostly more negative than the measured ones.", "threshold_shift_of_all_cells_V": {"mean": -0.348, "standard_error": 0.06, "cells": 125, "mean_from_the_stack_with_no_layer": -0.085}, "r2SCAN": {"vacuum_step_hafnia_less_silica_eV": -1.182, "slab_gap_eV": 4.085, "highest_filled_state_shares": {"Si": 0.0, "O": 0.95, "Hf": 0.04, "Tb": 0.01, "Zr": 0.0}, "lowest_empty_state_shares": {"Si": 0.02, "O": 0.36, "Hf": 0.04, "Tb": 0.02, "Zr": 0.57}, "threshold_shift_V": -0.67, "largest_force_left_eV_per_angstrom": 0.11, "dopants": {"Tb": {"effective_coordination_number": 5.5, "oxygen_bond_angstrom": 2.297, "share_of_its_oxygens_on_Si": 0.25, "share_of_its_oxygens_on_Hf": 0.79}, "Zr": {"effective_coordination_number": 5.03, "oxygen_bond_angstrom": 2.085, "share_of_its_oxygens_on_Si": 0.37, "share_of_its_oxygens_on_Hf": 0.58}}, "Si_O_Si_bridges": 41, "oxygens_on_one_Si": 14, "O_O_bonds": 0}, "structure_from_the_learned_potentials": {"cell_angstrom": [10.5, 10.5, 29.0], "elements": "Si Si Si O O O O O Si O O O O O O O O O Si O Si O O O Si O O O O O Si O Si O O Si Si O Si Si Si O O O Si O O O Si O O Si O Si Si O O O O O O O O Si O O O Si Si O Si Si Hf O O Hf Hf O Hf O O O O O O Hf O Hf O Hf Hf O O Hf Hf O O O O Hf O O Hf O O O O Hf Hf Hf O Hf O O O O O Hf O O O O O Hf O Hf Hf O Hf O O O Hf O Hf O O O O O Hf O O O O O O Tb O Tb Zr O O O Tb O O O O Zr O Tb Zr Zr O O", "tags": "1010001100100101101101001010101101011000111101100110110100011001010110001221222122211212222212121222111211211122111121211121212211112222212111211111111111111111111111", "positions_angstrom": [[5.952, 9.368, 10.485], [5.356, 6.507, 5.684], [5.529, 1.601, 9.006], [4.18, 5.397, 5.523], [1.628, 4.806, 5.451], [1.114, 8.47, 7.618], [4.859, 2.451, 10.205], [5.379, 4.014, 12.229], [8.049, 5.33, 5.896], [6.78, 2.412, 8.349], [1.712, 9.73, 12.339], [6.089, 2.103, 5.832], [2.906, 4.525, 7.747], [0.089, 4.09, 11.323], [0.042, 10.028, 5.819], [8.198, 3.869, 11.706], [10.367, 5.752, 15.083], [6.75, 5.894, 5.091], [3.122, 5.558, 8.958], [7.459, 9.014, 11.0], [1.043, 8.726, 6.026], [5.451, 8.101, 9.602], [2.514, 9.02, 5.467], [9.442, 9.755, 8.152], [0.327, 1.86, 9.29], [4.476, 9.098, 7.37], [5.053, 9.65, 11.802], [7.927, 3.803, 6.404], [0.9, 8.302, 14.541], [8.487, 1.21, 6.601], [9.154, 3.804, 10.448], [0.538, 0.88, 10.559], [0.017, 8.71, 8.776], [0.464, 6.263, 12.779], [3.513, 2.834, 5.81], [4.589, 2.839, 16.015], [0.485, 9.972, 11.346], [0.571, 7.324, 5.365], [4.574, 1.642, 6.183], [4.758, 7.742, 8.204], [4.408, 3.803, 10.965], [9.345, 2.471, 9.582], [6.007, 0.177, 9.553], [9.646, 9.753, 12.246], [0.358, 5.767, 5.804], [1.457, 2.987, 9.456], [0.758, 8.948, 10.154], [5.62, 6.753, 7.267], [9.351, 6.058, 8.33], [1.824, 5.521, 9.934], [8.89, 4.997, 9.43], [4.083, 9.208, 5.789], [4.375, 5.029, 9.878], [1.579, 4.088, 10.634], [9.804, 0.37, 7.023], [9.635, 7.407, 9.108], [4.896, 7.964, 5.065], [0.142, 5.61, 7.425], [4.504, 1.344, 7.788], [7.587, 0.88, 12.214], [3.603, 4.081, 16.237], [0.369, 1.413, 7.728], [4.37, 0.25, 5.366], [0.998, 6.662, 14.249], [9.456, 5.36, 5.069], [2.475, 6.203, 14.676], [3.315, 7.041, 8.37], [1.772, 9.604, 13.937], [8.01, 9.844, 12.286], [8.207, 6.273, 7.216], [3.06, 4.377, 6.124], [7.349, 2.369, 6.813], [5.696, 5.314, 13.78], [9.917, 5.244, 23.879], [6.42, 8.051, 23.934], [8.573, 7.783, 19.047], [1.17, 9.202, 23.503], [9.919, 10.494, 23.88], [8.168, 3.952, 23.508], [3.839, 1.423, 15.851], [1.169, 7.732, 22.113], [1.167, 5.208, 21.921], [2.918, 5.244, 23.875], [9.779, 9.963, 16.024], [9.666, 9.559, 18.796], [2.919, 1.369, 22.405], [9.835, 6.968, 20.38], [8.171, 9.201, 23.508], [6.416, 2.802, 23.935], [6.418, 1.365, 22.41], [1.168, 3.952, 23.503], [8.166, 2.481, 22.121], [7.772, 4.438, 16.531], [2.92, 6.618, 22.405], [6.645, 6.01, 17.099], [4.677, 10.458, 21.922], [5.172, 7.006, 12.977], [2.92, 8.055, 23.93], [4.674, 5.209, 21.923], [4.669, 3.952, 23.505], [1.772, 5.65, 17.717], [3.024, 6.423, 20.291], [1.19, 10.471, 19.714], [8.169, 7.731, 22.119], [8.315, 2.586, 18.939], [7.511, 7.772, 17.146], [8.168, 5.205, 21.925], [3.299, 6.046, 16.508], [5.175, 8.828, 13.586], [8.355, 4.304, 19.989], [4.671, 7.733, 22.117], [9.916, 1.366, 22.407], [1.49, 8.507, 19.32], [10.05, 1.097, 20.302], [5.623, 3.267, 14.797], [6.108, 6.836, 20.322], [8.168, 10.456, 21.925], [4.649, 1.779, 19.272], [6.418, 5.242, 23.882], [9.865, 2.632, 16.712], [4.842, 6.114, 18.025], [2.673, 8.215, 16.741], [1.167, 10.458, 21.921], [8.212, 0.487, 19.577], [9.922, 8.054, 23.931], [4.729, 5.162, 19.848], [4.672, 9.202, 23.505], [1.166, 2.481, 22.114], [1.127, 6.398, 19.517], [2.917, 1.014, 20.206], [7.519, 0.517, 17.673], [1.273, 0.472, 14.608], [6.42, 6.616, 22.408], [4.669, 2.483, 22.115], [9.918, 6.617, 22.406], [6.419, 10.492, 23.884], [2.92, 10.495, 23.873], [7.226, 9.166, 19.686], [2.917, 2.804, 23.929], [7.943, 1.393, 15.205], [7.659, 2.448, 17.028], [10.328, 4.662, 19.335], [9.919, 2.804, 23.932], [6.373, 4.058, 19.93], [5.328, 6.177, 15.555], [6.304, 1.192, 20.273], [3.325, 9.376, 14.299], [7.586, 9.66, 15.953], [8.047, 5.77, 18.669], [5.162, 8.839, 20.047], [0.676, 8.876, 17.156], [5.426, 9.375, 15.625], [7.311, 9.205, 13.651], [2.857, 3.7, 11.547], [7.286, 2.577, 13.325], [3.765, 3.511, 19.357], [5.561, 2.559, 17.373], [9.647, 2.955, 13.868], [10.212, 7.172, 17.777], [3.723, 10.03, 16.537], [7.637, 5.217, 13.787], [10.086, 4.88, 17.168], [10.077, 1.386, 15.24], [9.557, 4.836, 13.25], [1.655, 0.09, 17.701], [4.539, 10.314, 18.366]]}, "structure_after_r2SCAN": {"cell_angstrom": [10.5, 10.5, 29.0], "elements": "Si Si Si O O O O O Si O O O O O O O O O Si O Si O O O Si O O O O O Si O Si O O Si Si O Si Si Si O O O Si O O O Si O O Si O Si Si O O O O O O O O Si O O O Si Si O Si Si Hf O O Hf Hf O Hf O O O O O O Hf O Hf O Hf Hf O O Hf Hf O O O O Hf O O Hf O O O O Hf Hf Hf O Hf O O O O O Hf O O O O O Hf O Hf Hf O Hf O O O Hf O Hf O O O O O Hf O O O O O O Tb O Tb Zr O O O Tb O O O O Zr O Tb Zr Zr O O", "tags": "1010001100100101101101001010101101011000111101100110110100011001010110001221222122211212222212121222111211211122111121211121212211112222212111211111111111111111111111", "positions_angstrom": [[5.952, 9.391, 10.506], [5.356, 6.507, 5.684], [5.521, 1.624, 9.019], [4.18, 5.397, 5.523], [1.628, 4.806, 5.451], [1.114, 8.47, 7.618], [4.876, 2.498, 10.219], [5.383, 4.101, 12.275], [8.049, 5.33, 5.896], [6.78, 2.412, 8.349], [1.747, 9.786, 12.352], [6.089, 2.103, 5.832], [2.906, 4.525, 7.747], [0.125, 4.134, 11.344], [0.042, 10.028, 5.819], [8.252, 3.939, 11.755], [10.44, 5.891, 15.146], [6.75, 5.894, 5.091], [3.132, 5.558, 8.959], [7.467, 9.086, 11.034], [1.043, 8.726, 6.026], [5.457, 8.129, 9.601], [2.514, 9.02, 5.467], [9.442, 9.755, 8.152], [0.339, 1.876, 9.292], [4.476, 9.098, 7.37], [5.066, 9.663, 11.836], [7.927, 3.803, 6.404], [1.002, 8.405, 14.552], [8.487, 1.21, 6.601], [9.186, 3.831, 10.484], [0.599, 0.898, 10.549], [0.017, 8.71, 8.776], [0.638, 6.289, 12.846], [3.513, 2.834, 5.81], [4.703, 3.0, 16.137], [0.515, 10.004, 11.355], [0.571, 7.324, 5.365], [4.574, 1.642, 6.183], [4.758, 7.742, 8.204], [4.431, 3.848, 10.998], [9.364, 2.481, 9.634], [5.987, 0.205, 9.58], [9.667, 9.84, 12.252], [0.358, 5.767, 5.804], [1.454, 3.018, 9.449], [0.735, 8.955, 10.17], [5.62, 6.753, 7.267], [9.351, 6.058, 8.33], [1.834, 5.534, 9.93], [8.911, 4.991, 9.431], [4.083, 9.208, 5.789], [4.388, 5.058, 9.888], [1.601, 4.105, 10.637], [9.804, 0.37, 7.023], [9.632, 7.409, 9.103], [4.896, 7.964, 5.065], [0.142, 5.61, 7.425], [4.504, 1.344, 7.788], [7.59, 0.968, 12.257], [3.734, 4.25, 16.382], [0.369, 1.413, 7.728], [4.37, 0.25, 5.366], [1.109, 6.755, 14.326], [9.456, 5.36, 5.069], [2.574, 6.316, 14.824], [3.315, 7.041, 8.37], [1.852, 9.711, 13.957], [8.032, 9.936, 12.308], [8.207, 6.273, 7.216], [3.06, 4.377, 6.124], [7.349, 2.369, 6.813], [5.756, 5.406, 13.847], [10.096, 5.456, 24.02], [6.6, 8.263, 24.076], [8.723, 7.959, 19.172], [1.35, 9.414, 23.645], [10.098, 10.706, 24.021], [8.347, 4.163, 23.649], [3.931, 1.595, 15.961], [1.348, 7.944, 22.254], [1.346, 5.42, 22.062], [3.097, 5.456, 24.016], [9.922, 10.122, 16.131], [9.825, 9.753, 18.918], [3.098, 1.58, 22.546], [9.99, 7.165, 20.512], [8.35, 9.413, 23.649], [6.595, 3.013, 24.076], [6.597, 1.577, 22.551], [1.347, 4.164, 23.644], [8.346, 2.692, 22.263], [7.899, 4.602, 16.635], [3.099, 6.83, 22.546], [6.797, 6.187, 17.192], [4.856, 10.669, 22.063], [5.241, 7.11, 13.08], [3.099, 8.266, 24.071], [4.853, 5.42, 22.064], [4.848, 4.164, 23.646], [1.929, 5.843, 17.852], [3.19, 6.633, 20.429], [1.356, 10.675, 19.85], [8.349, 7.943, 22.26], [8.455, 2.799, 19.03], [7.656, 7.953, 17.271], [8.347, 5.417, 22.066], [3.447, 6.221, 16.637], [5.241, 8.935, 13.657], [8.506, 4.494, 20.129], [4.85, 7.944, 22.258], [10.096, 1.578, 22.549], [1.634, 8.706, 19.46], [10.217, 1.304, 20.431], [5.717, 3.395, 14.897], [6.288, 7.058, 20.45], [8.347, 10.668, 22.066], [4.811, 1.988, 19.387], [6.597, 5.454, 24.023], [9.995, 2.782, 16.781], [5.004, 6.296, 18.137], [2.78, 8.401, 16.836], [1.346, 10.669, 22.062], [8.384, 0.691, 19.681], [10.101, 8.265, 24.072], [4.887, 5.381, 19.984], [4.852, 9.414, 23.647], [1.346, 2.693, 22.255], [1.286, 6.589, 19.647], [3.104, 1.191, 20.339], [7.69, 0.688, 17.773], [1.351, 0.596, 14.602], [6.599, 6.827, 22.55], [4.848, 2.694, 22.257], [10.097, 6.829, 22.548], [6.598, 10.704, 24.025], [3.099, 10.706, 24.015], [7.411, 9.372, 19.818], [3.096, 3.016, 24.07], [8.063, 1.536, 15.29], [7.812, 2.611, 17.113], [10.477, 4.852, 19.479], [10.098, 3.015, 24.074], [6.529, 4.269, 20.093], [5.482, 6.296, 15.645], [6.462, 1.378, 20.391], [3.407, 9.526, 14.34], [7.706, 9.814, 16.028], [8.2, 5.939, 18.772], [5.337, 9.1, 20.201], [0.801, 9.078, 17.308], [5.519, 9.504, 15.706], [7.37, 9.306, 13.696], [2.874, 3.714, 11.549], [7.362, 2.685, 13.399], [3.937, 3.717, 19.5], [5.7, 2.718, 17.475], [9.731, 3.099, 13.94], [10.365, 7.351, 17.916], [3.856, 10.2, 16.645], [7.694, 5.324, 13.81], [10.223, 5.051, 17.291], [10.205, 1.536, 15.306], [9.635, 4.959, 13.285], [1.791, 0.283, 17.828], [4.689, 10.521, 18.452]]}, "notes_on_the_results": {"known_limit": "Where our DFT code holds a lanthanide's 4f shell in the core, it uses pslibrary's PAW files with an added f projector. That projector was set by agreement with VASP, so a repeat in VASP isn't wholly independent. "}, "run_times": ["melt and quench of 2 cells with the learned potential PET-MAD, 64 runs (166 atoms): 2,493 to 5,575 s each on 4 vCPUs (AMD EPYC, Intel Xeon).", "r²SCAN relaxation in our DFT code, 127 runs (166 atoms): 112 to 939 s each on 16 vCPUs (AMD EPYC, Intel Xeon).", "HSE06 single point in our DFT code, 4 runs (166 atoms): 434 to 899 s each on 16 vCPUs (AMD EPYC, Intel Xeon)."]}